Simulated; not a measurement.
{"formula": "Na3Ag3ZnCl8", "space_group": "R-3m", "property": "Bader charges", "method": {"name": "r²SCAN, with Bader's analysis of the density", "program": "our DFT code", "known_error": "In our tests on over 100 crystals, our DFT code's and VASP's mean charges of an element differed by 0.01 e in the median, and by about 0.3 e at most, in perchlorates, where our DFT code's match a calculation with all the electrons."}, "notes": ["A Bader charge is not an oxidation state: in a salt it's usually smaller, and in an alloy it also counts how the atoms share the space.", "Our own script averages the atoms' charges, and gives any maximum of the density on a bond between two like atoms of a non-metal or metalloid to those atoms.", "The remaining notes are on the crystal's structure and ground state.", "r²SCAN puts Cu's and Ag's filled d levels too high, so such a compound's gap is typically 1 to 2 eV too narrow, and can close."], "values": {"mean_charges_e": {"Na": 0.88, "Ag": 0.63, "Zn": 1.23, "Cl": -0.72}, "mean_basin_volumes_Å3": {"Na": 9.1, "Ag": 19.9, "Zn": 10.6, "Cl": 29.4}}, "structure": {"cell": {"a": 7.834, "c": 19.205}, "sites": [["Na", "9d", 0.5, 0, 0.5], ["Ag", "9e", 0.5, 0, 0], ["Zn", "3a", 0, 0, 0], ["Cl", "6c", 0, 0, 0.2502], ["Cl", "18h", 0.1504, 0.8496, 0.0745]], "relaxed_in": "r²SCAN", "starting_structure": "a calculated one from the Alexandria database"}, "ground_state": {"method": "r²SCAN", "program": "our DFT code", "energy_above_hull_meV_per_atom": 25, "magnetic_order": "none"}, "notes_on_the_results": {"notes": ["The basins leave out 2% of the cell, where the density is under 0.001 electrons per bohr³.", "The remaining notes are on the crystal's structure and ground state.", "The crystal's relaxation began in space group C2/m with 15 atoms in the primitive cell, and ended within 0.03 Å of the higher symmetry of space group R-3m."]}, "run_times": {"this_property": ["Our DFT code, r²SCAN single point with Bader charges (15 atoms, 5×5×5 k-mesh): 23 s on 16 vCPUs (Intel Xeon)."]}}